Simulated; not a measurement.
{"formula": "VW2Mo5", "space_group": "I4/mmm", "property": "surface energy and work function", "of": {"face": "(1 0 0)", "terminations": ["VW2Mo, with 4 Mo at 1.57 Å beneath it as cut", "4 Mo, with VW2Mo at 1.57 Å beneath it as cut"]}, "method": {"name": "r²SCAN on a slab", "program": "dft", "known_error": "In our r²SCAN tests, work functions were 0.2 eV too low on average and up to 0.7 (37 faces of 16 crystals), and five elements' mean surface energies within 21% of measurement; compounds' are untested."}, "notes": ["The surface stress is rough: in our test on one face of a metal, it went from 0.8 to 1.9 N/m with the mesh and the thickness.", "The cut breaks 25.4 W–Mo (2.72 to 3.14 Å), 20.3 Mo–Mo (2.72 to 3.14 Å), 10.2 V–Mo (2.72 Å) and 5.1 V–W (3.14 Å) bonds per nm², for the two new faces together.", "The slab's two sides differ, so its energy and stress are their means, and any pair of numbers is in the order of the terminations.", "The slab is bare and stoichiometric. A learned potential (PET-OMat) chose its cut and starting positions, from which r²SCAN relaxed it, with its middle held. A reconstruction may have been missed, and no other thickness was tried.", "The values leave out spin–orbit coupling."], "values": {"mean_surface_energy_J_per_m2": 3.81, "work_function_eV": [3.91, 3.97], "mean_tensile_surface_stress_averaged_over_directions_N_per_m": 3.2, "outer_atoms_move_out_from_slab_middle_A": [{"V": -0.2, "W": -0.15, "Mo": -0.15}, {"Mo": -0.12}]}, "structure": {"cell": {"a": 6.274, "c": 6.27}, "sites": [["V", "2a", 0, 0, 0], ["W", "4c", 0, 0.5, 0], ["Mo", "2b", 0, 0, 0.5], ["Mo", "8f", 0.25, 0.25, 0.25]], "relaxed_in": "r²SCAN", "starting_structure": "a calculated one from the Alexandria database", "slab": {"atoms": 32, "thickness_A": 12.5, "surface_cell": {"a": 6.27, "b": 6.27, "gamma": 90.0}}}, "ground_state": {"method": "r²SCAN", "program": "dft", "energy_above_hull_meV_per_atom": 7, "magnetic_order": "none"}, "notes_on_the_results": {"notes": ["Another cut of this face gives 3.71 J/m²."]}, "run_times": {"this_property": ["The learned potential PET-OMat, first guess at the structure, which DFT may not use (8 atoms): 9 s on 4 vCPUs (AMD EPYC).", "The learned potential PET-OMat, screening and relaxations of candidate slabs, 3 runs (at most 112 atoms): from 21 s (1 face) to 1.8 min (12 faces) on 16 vCPUs, summing to 2.9 min.", "r²SCAN relaxation in a fixed cell, 4 runs (cell with vacuum): from 39 s (32 atoms, 36 k-points, 6 steps) to 72 s (24 atoms, 49 k-points, 5 steps) on 16 vCPUs, summing to 3.4 min.", "r²SCAN single point, 4 runs (cell with vacuum): from 26 s (24 atoms, 100 k-points) to 85 s (32 atoms, 81 k-points) on 16 vCPUs, summing to 4.2 min.", "r²SCAN single point, 3 runs (8 atoms): from 62 s (1,500 k-points) to 2.0 min (1,701 k-points) on 4 vCPUs (Intel Xeon), summing to 4.1 min.", "Together these used 3.1 vCPU-hours.", "These runs were for 4 cuts of its faces together."]}}